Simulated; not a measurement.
{"formula": "AgIn2SbTe2", "space_group": "Cmc2_1", "property": "point defect", "of": {"defect": "Sb vacancy"}, "method": {"name": "DD-RSH-CAM supercell at one k-point, with the atoms held where r²SCAN+rVV10 left them after a search in PBEsol, and corrected for its size", "program": "VASP 6.6.1, with our DFT code for the band gap and the permittivities, and pydefect 0.10.1 for the correction", "known_error": "Seven anion vacancies' levels were 0.2 eV from measured ones on average."}, "notes": ["Charges from +3 to −1 were calculated, in a supercell of 48 atoms whose images lie 10.9 Å apart. There, at one mean-value k-point, away from Γ, VASP relaxed nine defect structures with PBEsol, and then, with r²SCAN+rVV10, the best at each charge that the defect held. A relaxation stops, often at its first step in the second functional, once it is predicted to gain under 4 meV more in the first or 8 meV in the second, and that gain is counted. One that runs out of steps may have up to 50 meV left. The size correction (after Kumagai and Oba) uses a static permittivity of 13.1 to 16.0 by axis, from our DFT code's perturbation theory with r²SCAN. That functional gives this crystal a direct gap of only 0.37 eV, so the permittivity is a rough one, from a coarse k-mesh that avoids the points of high symmetry.", "A shallow level's depth isn't the hybrid's own, since the model takes its mass and permittivity from the study in r²SCAN.", "The remaining notes are on the crystal's structure and ground state.", "r²SCAN+rVV10 puts Cu's and Ag's filled d levels too high, so such a compound's gap is typically 0.6 to 1.1 eV too narrow, and can close."], "caution": "Some of these results are doubtful; see the notes after them.", "values": {"host_band_gap_eV": 0.55, "stable_charges": [0, -1], "transition_levels": [{"charges": "0/-1", "above_valence_band_eV": 0.07, "below_conduction_band_eV": 0.48, "kind": "shallow acceptor"}]}, "structure": {"cell": {"a": 13.727, "b": 7.895, "c": 7.571}, "sites": [["Ag", "4a", 0, 0.1789, 0], ["In", "8b", 0.154, 0.3202, 0.4859], ["Sb", "4a", 0, 0.1376, 0.3532], ["Te", "8b", 0.168, 0.3369, 0.8666]], "relaxed_in": "r²SCAN+rVV10", "starting_structure": "a calculated one from the Alexandria database"}, "ground_state": {"method": "r²SCAN+rVV10", "program": "our DFT code", "energy_above_hull_meV_per_atom": 85, "magnetic_order": "none"}, "notes_on_the_results": {"notes": ["Those differ slightly, which adds to the error of any difference between the runs, and can by itself fail a check.", "VASP then ran DD-RSH-CAM on two of the defect's structures and on the perfect cell, with the atoms held. Those are the states that were stable in r²SCAN or might become so, and the hybrid hasn't tested any other charge. The valence-band top is the perfect cell's highest level, moved by r²SCAN's step from its k-point to the true top, and the gap of 0.5 eV is DD-RSH-CAM's by our DFT code. These values leave out spin–orbit coupling, which narrows the ground state's gap by 0.08 eV. DD-RSH-CAM's share of exact exchange falls from 100% at short range to 8% at long range, which is the inverse of the crystal's electronic permittivity, and is half way between at 0.4 Å.", "As the Fermi level rises through the gap, the defect's charge goes from 0 to −1. (0/−1) is shallow: no deeper state of its hole was found, and a hydrogen-like model with a calculated band mass of 1 free-electron masses binds it by roughly 0.068 eV. No positive state was found to be stable in the gap.", "Counting from the valence-band top, the study from r²SCAN+rVV10's energies, in HSE06's gap of 0.5 eV, has (0/−1) shallow, about 0.068 eV from the valence-band top by a hydrogen-like model.", "At a charge of −1, its 2 nearest Ag (at first 2.69 to 2.73 Å away) move about 0.4 Å outwards, and its 2 nearest In (at first 2.75 Å away) move about 0.7 Å inwards."]}, "run_times": {"this_property": ["Our DFT code, r²SCAN DFPT permittivity and Born charges with their ground state (12 atoms, 96 k-points, further k-points of its own for the field's response): 6.6 min on 16 vCPUs (Intel Xeon).", "Our DFT code, RPA@r²SCAN dielectric matrix at one q-point with its ground state (12 atoms, 1 k-point, 1,711 empty bands, 150 eV screening cutoff): 54 s on 16 vCPUs (Intel Xeon).", "Our DFT code, DD-RSH-CAM single point, 2 runs (12 atoms, 36 k-points): 3.5 to 3.8 min each on 16 vCPUs (Intel Xeon).", "Our DFT code, DD-RSH-CAM's screened stand-in single point with band energies, 2 runs (12 atoms, 36 k-points): 4.0 min (bands at 3 k-points) and 4.4 min (bands at 4 k-points) on 16 vCPUs (Intel Xeon).", "Our DFT code, r²SCAN single point, 2 runs (12 atoms): 17 s (3×3×3 k-mesh) and 32 s (96 k-points) on 4 vCPUs (AMD EPYC).", "Our DFT code, r²SCAN single point with band energies (12 atoms, 72 k-points, bands at 76 k-points): 24 s on 16 vCPUs (AMD EPYC).", "Our DFT code, r²SCAN single point with band energies, 5 runs (12 atoms, 72 k-points): from 34 s (bands at 7 k-points) to 37 s (bands at 10 k-points) on 4 vCPUs (AMD EPYC), summing to 2.9 min.", "Our DFT code, HSE06 single point with band energies, 2 runs (12 atoms, 36 k-points): 3.8 min (bands at 4 k-points) and 5.8 min (bands at 3 k-points) on 16 vCPUs (Intel Xeon).", "Our DFT code, HSE06 single point (12 atoms, 36 k-points): 4.2 min on 16 vCPUs (Intel Xeon).", "Our DFT code, r²SCAN single point with band energies (12 atoms, 60 k-points, bands at 4 k-points): 22 s on 4 vCPUs (Intel Xeon).", "Our DFT code, r²SCAN DFPT permittivity and Born charges with their ground state (12 atoms, 3×3×3 k-mesh): 3.1 min on 16 vCPUs (AMD EPYC).", "Our DFT code, r²SCAN DFPT Γ-point phonons with their ground state (12 atoms, 3×3×3 k-mesh): 54 min on 16 vCPUs (Intel Xeon).", "pydefect, finite-size charge corrections, 9 runs: 2 to 3 s each on 4 vCPUs, summing to 22 s.", "Its runs, timed or not, include those on the perfect crystal, and the semilocal search for the defect's structures."]}}